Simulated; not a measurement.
{"formula": "YMg11", "space_group": "I4_1/amd", "property": "electric field gradients and quadrupole couplings", "method": {"name": "r²SCAN", "program": "dft", "known_error": "In our tests on 74 crystals, 83 quadrupole couplings of various elements lay typically 10% from the measured ones, and within 25% four times in five, though small ones can be far off."}, "notes": ["The gradients are for atoms at rest. Vzz is the tensor's principal value of largest size. A coupling is the size of eQVzz/h, for the isotope's tabulated quadrupole moment Q (Stone, IAEA, INDC(NDS)-0833, 2021). A site's number counts its element's sites in the structure's order."], "caution": "Some of these results are doubtful; see the notes after them.", "structure": {"origin_choice": 2, "cell": {"a": 12.13, "c": 7.776}, "sites": [["Y", "4a", 0, 0.75, 0.125], ["Mg", "4b", 0, 0.25, 0.375], ["Mg", "8d", 0, 0, 0.5], ["Mg", "32i", 0.1216, 0.0469, 0.1753]], "relaxed_in": "r²SCAN", "starting_structure": "a calculated one from the Alexandria database"}, "values": {"sites": {"Y": {"Vzz_1e21_V_per_m2": null}, "Mg1": {"Vzz_1e21_V_per_m2": 0.08, "asymmetry": 0.0, "Vzz_axis": "along c", "isotope": "25Mg", "quadrupole_coupling_size_MHz": 0.373, "highest_NQR_line_MHz": 0.112}, "Mg2": {"Vzz_1e21_V_per_m2": 0.67, "asymmetry": 0.46, "Vzz_axis": "at 57° to its shortest bond (to Mg)", "isotope": "25Mg", "quadrupole_coupling_size_MHz": 3.24, "highest_NQR_line_MHz": 0.936}, "Mg3": {"Vzz_1e21_V_per_m2": 0.39, "asymmetry": 0.42, "Vzz_axis": "at 52° to its shortest bond (to Mg)", "isotope": "25Mg", "quadrupole_coupling_size_MHz": 1.88, "highest_NQR_line_MHz": 0.545}}}, "ground_state": {"method": "r²SCAN", "program": "dft", "energy_above_hull_meV_per_atom": 52, "magnetic_order": "none"}, "notes_on_the_results": {"notes": ["In 10²¹ V/m², Vzz comes out as +0.1 (asymmetry 0.00) at Y. That isn't given as a value, since it changes much with the k-points.", "At Mg1, a coarser mesh of k-points changes the gradient by 22%.", "At Mg2, a coarser mesh of k-points changes the gradient by 6%.", "At Mg3, a coarser mesh of k-points changes the gradient by 6%."]}, "run_times": {"this_property": ["r²SCAN single point with electric field gradients, 2 runs (24 atoms): 7 s (320 k-points) and 11 s (160 k-points) on 16 vCPUs."]}}